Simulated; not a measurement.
{"formula": "Fr3Sb2Br9", "space_group": "P-3m1", "property": "electric field gradients and quadrupole couplings", "method": {"name": "r²SCAN+rVV10", "program": "dft", "known_error": "In our tests on 74 crystals, 83 quadrupole couplings of various elements lay typically 10% from the measured ones, and within 25% four times in five, though small ones can be far off."}, "notes": ["The gradients are for atoms at rest. Vzz is the tensor's principal value of largest size. A coupling is the size of eQVzz/h, for the isotope's tabulated quadrupole moment Q (Stone, IAEA, INDC(NDS)-0833, 2021). A site's number counts its element's sites in the structure's order.", "Spin–orbit coupling is left out, which can move the gradients at and beside Sb. In our tests it moved some heavy elements' by next to nothing, and Bi's in Bi₂Se₃ by over half.", "We haven't compared a gradient at Fr1 and Fr2 with measurement, so the known error doesn't cover it.", "The remaining notes are on the crystal's structure and ground state.", "Nearly all the compounds of Fr from which the hull is built are copies of like elements' compounds, so a missing competing phase is likelier than usual.", "The gap of a halide in r²SCAN+rVV10 is typically 25 to 35% too narrow, by our tests.", "With spin–orbit coupling a gap in r²SCAN+rVV10 is usually too narrow, so it needn't be nearer the real one than the gap without."], "values": {"sites": {"Fr1": {"Vzz_1e21_V_per_m2": 1.3, "asymmetry": 0.0}, "Fr2": {"Vzz_1e21_V_per_m2": -0.132, "asymmetry": 0.0}, "Sb": {"Vzz_1e21_V_per_m2": -4.12, "asymmetry": 0.0, "isotope": "121Sb", "quadrupole_coupling_size_MHz": 54.0, "highest_NQR_line_MHz": 16.2}, "Br1": {"Vzz_1e21_V_per_m2": 27.0, "asymmetry": 0.03, "Vzz_axis": "towards a neighbouring Sb", "isotope": "79Br", "quadrupole_coupling_size_MHz": 202, "highest_NQR_line_MHz": 101}, "Br2": {"Vzz_1e21_V_per_m2": 31.3, "asymmetry": 0.01, "Vzz_axis": "towards a neighbouring Sb", "isotope": "79Br", "quadrupole_coupling_size_MHz": 234, "highest_NQR_line_MHz": 117}}}, "structure": {"cell": {"a": 7.884, "c": 9.717}, "sites": [["Fr", "1a", 0, 0, 0], ["Fr", "2d", "1/3", "2/3", 0.33], ["Sb", "2d", "1/3", "2/3", 0.8099], ["Br", "3e", 0.5, 0, 0], ["Br", "6i", 0.1688, 0.8312, 0.6616]], "relaxed_in": "r²SCAN+rVV10", "starting_structure": "a guess, made by putting other elements into another crystal's structure, with its cell estimated from like compounds, by learned potentials and a fit to DFT's volumes"}, "ground_state": {"method": "r²SCAN+rVV10", "program": "dft", "energy_above_hull_meV_per_atom": 0, "magnetic_order": "none"}, "notes_on_the_results": {"notes": ["By Löwdin's projections, Br1's p orbital along the axis of Vzz holds 1.64 electrons, and the two across it 1.94 each on average; Br2's p orbital along the axis of Vzz holds 1.59 electrons, and the two across it 1.93 each on average. These counts move charge from anions to cations, so they compare only between sites with like neighbours, and to about 0.03 electron. In our tests such counts followed large changes of a gradient, but not always those of about 10%."]}, "run_times": {"this_property": ["r²SCAN+rVV10 single point with electric field gradients (14 atoms, 100 k-points): 86 s on 4 vCPUs (Intel Xeon).", "r²SCAN+rVV10 single point (14 atoms, 100 k-points): 89 s on 4 vCPUs (Intel Xeon).", "Together these used 12 vCPU-minutes."]}}